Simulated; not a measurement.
{"formula": "MnPS3", "space_group": "C2/m", "property": "relaxed structure and ground state", "method": {"name": "PBE+D3", "program": "dft", "in_general": "The crystal is relaxed with density functional theory in a plane-wave PAW code, using PBE+D3, with spin. That is PBE, a GGA functional, with the D3(BJ) correction for dispersion forces. DFT starts from a learned potential's guess (PET-MAD or PET-OMat) where that lies near the starting structure, and from the starting structure too where the guess goes far. A few collinear magnetic orders are tried wherever a moment survives, and the relaxation keeps the starting symmetry unless such an order lowers it. All this is at 0 K, for perfectly ordered crystals, without zero-point energy, spin–orbit coupling or a Hubbard U."}, "caution": "Some of these results are doubtful; see the notes after them.", "values": {"volume_Å3_per_atom": 19.46, "density_g_per_cm3": 3.11, "formation_energy_eV_per_atom": -0.474, "band_gap_eV": 0.96, "least_direct_gap_eV": 1.08, "magnetic_order": "antiferromagnetic", "net_spin_moment_μB_per_formula_unit": 0.0, "largest_atomic_spin_moment_μB": 4.1}, "structure": {"cell": {"a": 5.954, "b": 10.33, "c": 6.623, "beta": 107.19}, "sites": [["Mn", "4g", 0, 0.1679, 0], ["P", "4i", 0.4425, 0, 0.826], ["S", "4i", 0.251, 0, 0.2522], ["S", "8j", 0.2493, 0.3345, 0.2547]], "relaxed_in": "PBE+D3", "starting_structure": "a calculated one from the Materials Project", "before_relaxation": {"space_group": "C2/m", "cell": {"a": 6.076, "b": 10.515, "c": 7.053, "beta": 106.48}, "sites": [["Mn", "4g", 0, 0.1668, 0], ["P", "4i", 0.4462, 0, 0.8378], ["S", "4i", 0.2564, 0, 0.2391], ["S", "8j", 0.2405, 0.3387, 0.2391]]}}, "notes_on_the_results": {"notes": ["Relaxed MnPS₃: space group C2/m, 10 atoms in the primitive cell, 19.46 Å³ per atom, 3.11 g/cm³", "Neighbours: Mn has 6 S at 2.56 Å [MnS₆ octahedron, angles 85 to 96°]. P has 3 S at 2.04 Å and 1 P at 2.20 Å. S1 has 1 P at 2.04 Å and 2 Mn at 2.56 Å. S2 has 1 P at 2.04 Å and 2 Mn at 2.56 Å. The shortest Mn–Mn distance is 3.43 Å.", "The strongest bonds, judged by their lengths, form layers, and the shortest contact between those is P–S at 3.63 Å.", "Formation energy: −0.474 eV per atom, from antiferromagnetic γ-Mn (space group I4/mmm, not its usual form), black P (space group Cmce; measured enthalpies usually start from red P or else from white P, which lies higher) and orthorhombic S₈ (space group Fddd).", "D3's coefficients for Mn aren't steady in this crystal. As its lengths go from 85% to 102%, their change moves D3's energy by 76 meV per atom, by the program s-dftd3. In our tests of HSE06+D3, crystals in which it moved by over 8 meV per atom typically came out 2% larger in volume than in r²SCAN+rVV10, and others 3% smaller. So this cell and its energy may be false.", "Magnetism: antiferromagnetic, with no net moment. Spins are opposed in all of the Mn–Mn pairs at 3.43 Å and in all at 3.47 Å. The spins form alternating (010) layers, 1.7 to 3.5 Å apart. The moments within atomic spheres, whose radii are about 0.4 of each atom's shortest bond and so grow with it, are Mn ±4.10 μB.", "This is the lowest state found from 12 collinear starts. On the structure relaxed from parallel spins, rougher runs with fewer k-points give the states these energies in meV per Mn, by the share of Mn–Mn pairs that are opposed: this order (all at 3.44 Å, all at 3.47 Å and half at 6.64 Å), −114; half at 3.44 Å, none at 3.47 Å and 1/4 at 6.64 Å, −70; half at 3.44 Å, none at 3.47 Å and 3/4 at 6.64 Å, −70; none at 3.44 Å, all at 3.47 Å and all at 6.64 Å, −67; parallel, 0. With each relaxed and with the full k-points, this state lies 117 meV per Mn below parallel spins. The list leaves out further states, from −67 up. In the list, the state at 0 is a metal.", "Band gap (PBE+D3): 0.96 eV, indirect, from the zone-boundary point k = (0, 1, 0) to a point near k = (0.64, 0, −0.38). The least direct gap is 1.08 eV, at a point near k = (0.17, 1, −0.14). Here k is in the reciprocal axes of the conventional cell."], "on_the_method": {"caveats": ["D3's coefficients for Mn aren't steady in this crystal. As its lengths go from 85% to 102%, their change moves D3's energy by 76 meV per atom, by the program s-dftd3. In our tests of HSE06+D3, crystals in which it moved by over 8 meV per atom typically came out 2% larger in volume than in r²SCAN+rVV10, and others 3% smaller. So this cell and its energy may be false.", "D3's coefficients change steeply with this crystal's size, which may have given it a false cell, energy, modulus or magnetic order."]}}, "run_times": {"this_calculation": ["PBE+D3 single point, 6 runs (10 atoms, spin-polarised): from 9 s to 24 s (both of those: 192 k-points, light settings) on 4 vCPUs, summing to 85 s.", "PBE+D3 single point, 10 runs (20 atoms, spin-polarised, light settings): from 5 s (90 k-points) to 18 s (96 k-points) on 16 vCPUs, summing to 90 s.", "PBE+D3 relaxation, 4 runs (10 atoms, spin-polarised): from 8 s (200 k-points, 2 steps) to 30 s (180 k-points, 9 steps) on 16 vCPUs (AMD EPYC), summing to 71 s.", "PBE+D3 relaxation (10 atoms, 48 k-points, spin-polarised, 8 steps): 20 s on 4 vCPUs (Intel Xeon).", "PBE+D3 single point with band energies, 3 runs (10 atoms, 200 k-points, spin-polarised): from 13 s (bands at 30 k-points) to 61 s (bands at 216 k-points) on 16 vCPUs, summing to 90 s.", "s-dftd3, D3 dispersion energies at several volumes (10 atoms): 2 s on 4 vCPUs (AMD EPYC).", "Together these used 74 vCPU-minutes."]}}